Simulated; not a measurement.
{"formula": "TiRhGa", "space_group": "P6_3/mmc", "property": "altermagnetism and spin splitting", "method": {"name": "r²SCAN", "program": "dft", "known_error": "Its classing of a given order agreed with a second analysis for all 137 antiferromagnets in our tests, so it is as sure as the calculated order and structure."}, "notes": ["In the calculated order, spins are opposed in half of the Ti–Ti pairs at 2.64 Å. The real crystal's pattern can be another."], "caution": "The crystal's structure or ground state is in some doubt; see the notes after the results.", "structure": {"cell": {"a": 4.371, "c": 5.271}, "sites": [["Ti", "2a", 0, 0, 0], ["Rh", "2c", "1/3", "2/3", 0.25], ["Ga", "2d", "1/3", "2/3", 0.75]], "relaxed_in": "r²SCAN", "starting_structure": "a calculated one from the Open Quantum Materials Database"}, "values": {"is_altermagnet": false, "largest_spin_moment_within_a_sphere_μB": 0.34}, "ground_state": {"method": "r²SCAN", "program": "dft", "energy_above_hull_meV_per_atom": 19, "magnetic_order": "antiferromagnetic"}, "notes_on_the_results": {"notes": ["It isn't an altermagnet, since a translation takes one spin's atoms to the other's, which makes the two spins' bands the same at every k-point. None of the orders that were searched is one.", "The remaining notes are on the crystal's structure and ground state.", "Another structure of this formula, one built by analogy with a form of HfRhGa, in space group P-62m, lies 16 meV per atom below the crystal.", "Only some starts reach its moments, and DFT often gives such a metal moments that the real one lacks, so this one's may not be real.", "In its magnetic order, a distortion shifts atoms by up to 0.02 Å, which is averaged out in the structure that is given."]}}